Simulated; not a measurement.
{"formula": "FeSe2", "space_group": "Pa-3", "property": "point defect", "of": {"defect": "N on Se's site"}, "method": {"name": "HSE06 supercell at one k-point, with the atoms held where r²SCAN left them after a search in PBEsol, and corrected for its size", "program": "VASP 6.6.1, with our DFT code for the band gap and the permittivities, and pydefect 0.10.1 for the correction"}, "notes": ["Charges from +3 to −1 were calculated, in a supercell of 48 atoms whose images lie 10.0 Å apart. There, at one mean-value k-point, away from Γ, VASP relaxed 17 defect structures with PBEsol, and then, with r²SCAN, the best at each charge that the defect held. A relaxation stops, often at its first step in the second functional, once it is predicted to gain under 4 meV more in the first or 8 meV in the second, and that gain is counted. One that runs out of steps may have up to 50 meV left. The size correction (after Kumagai and Oba) uses a static permittivity of 21, from our DFT code's perturbation theory with r²SCAN. That functional gives this crystal a direct gap of only 0.47 eV, so the permittivity is a rough one, from a coarse k-mesh that avoids the points of high symmetry.", "Each charge's spin was chosen at a k-point that splits degenerate levels, and in PBEsol unless another came close there, so a higher one may be the true one. Only the nearest neighbours are listed, so longer bonds may be left out.", "HSE06 may make the gap of a non-magnetic compound of Fe far too wide, as it does pyrite's by over 1 eV, so levels may lie nearer one edge or both than is given.", "The remaining notes are on the crystal's structure and ground state.", "A real form can lie above another if it is made at high pressure or temperature. DFT can also misrank two forms, as r²SCAN puts rutile above anatase, and hcp Co above bcc."], "caution": "Some of these results are doubtful; see the notes after them.", "structure": {"cell": {"a": 5.771}, "sites": [["Fe", "4a", 0, 0, 0], ["Se", "8c", 0.3775, 0.3775, 0.3775]], "relaxed_in": "r²SCAN", "starting_structure": "a calculated one from the Materials Project"}, "values": {"host_band_gap_eV": 1.58}, "ground_state": {"method": "r²SCAN", "program": "our DFT code", "energy_above_hull_meV_per_atom": 52, "magnetic_order": "none"}, "notes_on_the_results": {"notes": ["VASP then ran HSE06 on five of the defect's structures and on the perfect cell, with the atoms held. Those are the states that were stable in r²SCAN or might become so, and the hybrid hasn't tested any other charge. The valence-band top is the perfect cell's highest level, moved by r²SCAN's step from its k-point to the true top, and the gap of 1.6 eV is HSE06's by our DFT code.", "As the Fermi level rises through the gap, the defect's charge seems to go from +2 to +1, then 0. (+2/+1) isn't settled: at a charge of +1, a further electron may well be held like the one before it, but this method can't show by how much. (+1/0) isn't settled: at a charge of +1, a further electron may well be held like the one before it, but this method can't show by how much. It isn't known whether the defect can turn negative.", "Counting from the valence-band top, the study from r²SCAN's energies, in the same gap, has (+3/+2) at 0.12 eV; (+2/0) unsettled at 1.41 eV; (0/−1) at 1.57 eV.", "At a charge of +2, with three unpaired electrons and 83% of the atoms' spin on three Fe, it has 3 Fe at 1.87 to 2.53 Å and 1 Se at 2.04 Å, where Se had 3 Fe at 2.40 Å and 1 Se at 2.45 Å, and lies 0.4 Å off the site.", "At a charge of +2, HSE06 leaves a force of 1.6 eV/Å, net of any in the perfect cell, on an atom, so that state might gain up to some tenths of an eV by relaxing.", "At a charge of +2 the host's own atoms have taken moments in the hybrid, which the runs without spin lack. That can make it far too stable, so these levels and energies can't be trusted.", "These further numbers aren't settled. By HSE06's own states, at +3, +2, +1, 0 and −1, (+1/0) lies 0.11 eV inside the valence band, (+2/0) lies 0.00 eV below the conduction-band bottom and (+2/+1) lies 1.69 eV inside the conduction band.", "The remaining notes are on the crystal's structure and ground state.", "Another structure of this formula, a measured one (COD 9017436) in space group Pnnm, lies 31 meV per atom below the crystal.", "In r²SCAN, a gap as narrow as this crystal's is often half the real one, or less."], "on_the_method": {"known_error": "Only two deep acceptors' levels were checked, which were 0.06 and 0.13 eV deeper than measured."}}, "run_times": {"this_property": ["Our DFT code, r²SCAN single point (12 atoms, 54 k-points): 8 s on 4 vCPUs (Intel Xeon).", "Our DFT code, HSE06 single point with band energies (12 atoms, 5×5×5 k-mesh, bands at 1 k-point): 2.2 min on 16 vCPUs (Intel Xeon).", "Our DFT code, r²SCAN single point with band energies (12 atoms, 5×5×5 k-mesh, bands at 4 k-points): 4 s on 4 vCPUs (AMD EPYC).", "Our DFT code, r²SCAN DFPT permittivity and Born charges with their ground state (12 atoms, 54 k-points): 4.0 min on 4 vCPUs (AMD EPYC).", "Our DFT code, r²SCAN DFPT Γ-point phonons with their ground state (12 atoms, 54 k-points): 12 min on 16 vCPUs (Intel Xeon).", "pydefect, finite-size charge corrections, 22 runs: 1 to 3 s each on 4 vCPUs, summing to 43 s.", "Its runs, timed or not, include those on the perfect crystal, and the semilocal search for the defect's structures."]}}